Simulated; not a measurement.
{"formula": "SrCo(AsO4)(OH)", "space_group": "P2_12_12_1", "property": "relaxed structure and formation energy", "method": {"name": "r²SCAN+U (U = 2.3 eV on Co)", "program": "dft", "known_error": "On oxides and halides with a U in our tests, it missed measured formation enthalpies by 0.03 eV per atom and volumes by 1% on average. Its competing phases and elements may have used any of our builds. Put on one zero, their energies agreed within 0.13 meV per atom in nine of ten, but about one magnetic run in fifty ended in another state."}, "notes": ["A learned potential took the relaxation's first steps, and DFT finished it. No distortion of lower symmetry was looked for, except any that an order of spins or orbitals brings, so the crystal may be unstable against one.", "The hull is built from a list of measured and predicted phases of these elements, in the same method. Most of those were relaxed by a learned potential and then loosely by DFT, which in a few left the potential's cell as it was.", "The energies of the metals with a U, and of O₂, F₂ and Cl₂, each have a shift that is fitted to measured formation enthalpies.", "A label such as O1 counts that element's sites, in the structure's order.", "Our list of phases has no other structure of this formula, so none was compared.", "In our tests on oxides, the gap in r²SCAN with a U missed measured ones by 0.5 eV on average, and was about as often too wide as too narrow.", "r²SCAN+U can choose the wrong magnetic order, or give one to a crystal that really has none."], "caution": "Some of these results are doubtful; see the notes after them.", "values": {"formation_energy_eV_per_atom": -1.969, "energy_above_hull_meV_per_atom": 0, "band_gap_eV": 3.14, "gap_is_direct": true, "least_direct_gap_eV": 3.14, "density_g_per_cm3": 4.72, "volume_Å3_per_atom": 11.81, "magnetic_order": "antiferromagnetic", "kind_of_order_is_decided_in_this_method": true, "net_moment_μB_per_formula_unit": 0.0, "dimensions_of_bonding": 3, "is_polar": false, "nearest_neighbours_Å": {"H–O": 0.97, "As–O": 1.69, "Co–O": 1.97, "Sr–O": 2.48}, "neighbours": {"Sr": "8 O at 2.48 to 2.71 Å", "Co": "6 O at 1.97 to 2.25 Å [CoO₆ octahedron, uneven bonds, angles 85 to 98°]", "H": "1 O at 0.97 Å, facing 1 O at 1.80 Å (O–H···O 170°)", "As": "4 O (1 at 1.69, 2 at 1.70 and 1 at 1.72 Å) [AsO₄ tetrahedron, angles 104 to 114°]", "O1": "1 H at 0.97 Å, 2 Co at 1.97 and 1.98 Å (Co–O–Co 100°) and 1 Sr at 2.48 Å", "O2": "1 As at 1.72 Å, 2 Co at 2.15 and 2.25 Å and 1 Sr at 2.66 Å", "O3": "1 As at 1.69 Å and 2 Sr at 2.58 and 2.67 Å", "O4 and O5": "1 As at 1.70 Å, 1 Co at 2.19 Å (As–O–Co 122 to 123°) and 2 Sr at 2.56 to 2.71 Å"}, "shortest_distances_of_other_pairs_Å": {"Co–Co": 3.03, "Sr–Co": 3.51}, "lowest_mixture_of_other_formulas": [{"formula": "Sr5(AsO4)3(OH)", "space_group": "P6_3", "share_of_atoms": 0.407, "formation_energy_eV_per_atom": -2.57, "structure_is_by_analogy": true}, {"formula": "SrCo2(HAsO4)(AsO4)(OH)·H2O", "space_group": "P2_1/c", "share_of_atoms": 0.352, "formation_energy_eV_per_atom": -1.623, "structure_is_from": "the Materials Project"}, {"formula": "Co7O2(AsO6)(AsO4)", "space_group": "Imma", "share_of_atoms": 0.194, "formation_energy_eV_per_atom": -1.394, "structure_is_from": "the Materials Project"}, {"formula": "Co(OH)2", "space_group": "C2/m", "share_of_atoms": 0.046, "formation_energy_eV_per_atom": -1.163}], "energy_above_that_mixture_meV_per_atom": -26}, "structure": {"cell": {"a": 6.054, "b": 7.617, "c": 9.223}, "sites": [["Sr", "4a", 0.0264, 0.1358, 0.1675], ["Co", "4a", 0.2434, 0.2582, 0.5062], ["H", "4a", 0.0102, 0.9946, 0.4889], ["As", "4a", 0.0131, 0.6168, 0.6867], ["O", "4a", 0.0033, 0.104, 0.4344], ["O", "4a", 0.0088, 0.9408, 0.9284], ["O", "4a", 0.0673, 0.7876, 0.5751], ["O", "4a", 0.2293, 0.1414, 0.7224], ["O", "4a", 0.2377, 0.6053, 0.797]], "relaxed_in": "r²SCAN+U (U = 2.3 eV on Co)", "before_relaxation": {"source": "a calculated one from the Materials Project", "space_group": "P2_12_12_1", "cell": {"a": 6.134, "b": 7.744, "c": 9.32}, "sites": [["Sr", "4a", 0.0264, 0.1345, 0.1664], ["Co", "4a", 0.2429, 0.2584, 0.5063], ["H", "4a", 0.0101, 0.9988, 0.4848], ["As", "4a", 0.0133, 0.6173, 0.6862], ["O", "4a", 0.0031, 0.109, 0.4326], ["O", "4a", 0.0077, 0.9405, 0.9299], ["O", "4a", 0.0655, 0.7878, 0.5725], ["O", "4a", 0.2308, 0.14, 0.7218], ["O", "4a", 0.2404, 0.6072, 0.7965]]}}, "notes_on_the_results": {"notes": ["Through its 8 O, Sr shares edges with 2 Sr, 4 Co and 2 As, and corners with 2 Sr and 3 As. Through its 6 O, Co shares edges with 4 Sr and 2 Co, and corners with 4 As. Through its 4 O, As shares edges with 2 Sr, and corners with 3 Sr and 4 Co.", "The formation energy is relative to fcc Sr (ferromagnetic in r²SCAN, unlike the real metal; the moments lower that metal by about 8 meV per Sr atom), Co's fitted energy, H₂ molecules, black As (not its usual form) and O₂'s fitted energy.", "The relaxed crystal is itself among the listed phases, one from the Materials Project, and the Materials Project or the COD lists a sample in its space group.", "Occupations of the d shells' natural orbitals, out of 1 for each spin, with U = 2.3 eV on Co: Co, majority 1.00 × 3, 0.99 × 2 and minority 1.00, 0.99, 0.14, 0.08, 0.05.", "The electrons with a U may settle in several states, and this is the lowest that a search found in this cell.", "The band gap is direct, at Γ. The valence bands are as high at the zone-boundary point k = (0, 0, 0.5), to within 0.01 eV. Here k is in the reciprocal axes of the conventional cell."]}, "run_times": {"relaxation_and_ground_state": ["The learned potential PET-OMat, first guess at the structure, which DFT may not use (36 atoms): 19 s on 4 vCPUs (AMD EPYC).", "r²SCAN+U single point, 6 runs (36 atoms, 24 k-points): from 22 s (light settings) to 77 s (spin-polarised) on 4 vCPUs (AMD EPYC), summing to 5.2 min.", "r²SCAN+U single point, 19 runs (spin-polarised): from 16 s (36 atoms, 24 k-points, light settings) to 1.9 min (36 atoms, 96 k-points) on 16 vCPUs, summing to 12 min.", "r²SCAN+U search for the lowest filling of the orbitals, 2 runs (36 atoms, 8 k-points, spin-polarised, light settings): 89 s to 11 min each on 4 vCPUs (AMD EPYC).", "r²SCAN+U relaxation (36 atoms, 24 k-points, spin-polarised, 5 steps): 25 s on 16 vCPUs (AMD EPYC).", "r²SCAN+U single point with band energies, 2 runs (36 atoms, 96 k-points, spin-polarised): 91 s (bands at 26 k-points) and 2.3 min (bands at 76 k-points) on 16 vCPUs (AMD EPYC).", "Together these used 5.5 vCPU-hours."]}}